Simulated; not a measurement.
{"formula": "Rb3CaSn2Br9", "space_group": "P-3m1", "property": "relaxed structure and formation energy", "method": {"name": "r²SCAN+rVV10", "program": "dft"}, "notes": ["The values with spin–orbit coupling rest on a further run, with no atom moved. All the others leave it out.", "The hull is built from a list of measured and predicted phases of these elements, in the same method. Most of those were relaxed by a learned potential and then loosely by DFT, which in a few left the potential's cell as it was.", "A label such as Rb1 counts that element's sites, in the structure's order.", "The formation energy is relative to bcc Rb, fcc Ca, grey Sn and solid Br₂.", "Our list of phases has no other structure of this formula, so none was compared.", "The gap of a halide in r²SCAN+rVV10 is typically 25 to 35% too narrow, by our tests.", "With spin–orbit coupling a gap in r²SCAN+rVV10 is usually too narrow, so it needn't be nearer the real one than the gap without."], "values": {"formation_energy_eV_per_atom": -1.558, "energy_above_hull_meV_per_atom": 72, "cohesive_energy_eV_per_atom": 3.22, "band_gap_eV": 2.25, "gap_is_direct": true, "least_direct_gap_eV": 2.25, "density_g_per_cm3": 3.68, "volume_Å3_per_atom": 37.7, "magnetic_order": "none", "formation_energy_with_spin_orbit_eV_per_atom": -1.552, "band_gap_with_spin_orbit_eV": 2.09, "least_direct_gap_with_spin_orbit_eV": 2.09, "dimensions_of_bonding": 3, "is_polar": false, "nearest_neighbours_Å": {"Ca–Br": 2.82, "Sn–Br": 2.87, "Rb–Br": 3.89}, "neighbours": {"Rb1": "12 Br (6 at 4.05 and 6 at 4.08 Å) [RbBr₁₂ cuboctahedron]", "Rb2": "12 Br (3 at 3.89, 6 at 4.05 and 3 at 4.21 Å) [RbBr₁₂ cuboctahedron]", "Ca": "6 Br at 2.82 Å [CaBr₆ octahedron]", "Sn": "6 Br (3 at 2.87 and 3 at 2.91 Å) [SnBr₆ octahedron]", "Br1": "2 Sn at 2.87 Å (180° apart) and 4 Rb (2 at 4.05 and 2 at 4.21 Å)", "Br2": "1 Ca at 2.82 Å, 1 Sn at 2.91 Å and 4 Rb (1 at 3.89, 2 at 4.05 and 1 at 4.08 Å)"}, "lowest_mixture_of_other_formulas": [{"formula": "Rb3Sn2Br7", "space_group": "P2_1/c", "share_of_atoms": 0.4, "formation_energy_eV_per_atom": -1.453, "structure_is_by_analogy": true}, {"formula": "RbCaBr3", "space_group": "Cmcm", "share_of_atoms": 0.333, "formation_energy_eV_per_atom": -2.219, "structure_is_by_analogy": true}, {"formula": "RbSn2Br5", "space_group": "I4/mcm", "share_of_atoms": 0.267, "formation_energy_eV_per_atom": -1.161, "structure_is_from": "the Materials Project"}], "energy_above_that_mixture_meV_per_atom": 72}, "structure": {"cell": {"a": 8.095, "c": 9.962}, "sites": [["Rb", "1a", 0, 0, 0], ["Rb", "2d", "1/3", "2/3", 0.3521], ["Ca", "1b", 0, 0, 0.5], ["Sn", "2d", "1/3", "2/3", 0.8336], ["Br", "3e", 0.5, 0, 0], ["Br", "6i", 0.165, 0.835, 0.6622]], "relaxed_in": "r²SCAN+rVV10", "before_relaxation": {"source": "a calculated one from the Alexandria database", "space_group": "P-3m1", "cell": {"a": 8.231, "c": 10.183}, "sites": [["Rb", "1a", 0, 0, 0], ["Rb", "2d", "1/3", "2/3", 0.3647], ["Ca", "1b", 0, 0, 0.5], ["Sn", "2d", "1/3", "2/3", 0.835], ["Br", "3e", 0.5, 0, 0], ["Br", "6i", 0.1657, 0.8343, 0.661]]}}, "notes_on_the_results": {"notes": ["DFT reaches this structure both by itself and after a learned potential has taken the relaxation's first steps. No distortion of lower symmetry was looked for, except any that an order of spins or orbitals brings, so the crystal may be unstable against one.", "Through its 6 Br, Ca shares corners with 6 Sn. Through its 6 Br, Sn shares corners with 3 Ca and 3 Sn (Sn–Br–Sn 180°). That count leaves out Rb.", "No moments survive from a start with parallel spins.", "The band gap is direct, at Γ."], "on_the_method": {"known_error": "On compounds with a large volume per atom in our tests, it missed measured formation enthalpies by 0.06 eV per atom and volumes by 1.7% on average. Its competing phases and elements may have used any of our builds. Put on one zero, their energies agreed within 0.13 meV per atom in nine of ten, but about one magnetic run in fifty ended in another state."}}, "run_times": {"relaxation_and_ground_state": ["The learned potential PET-MAD, first guess at the structure, which DFT may not use (15 atoms): 13 s on 4 vCPUs (AMD EPYC).", "r²SCAN+rVV10 single point, 3 runs (15 atoms, 18 k-points): from 13 s to 20 s (spin-polarised) on 4 vCPUs (Intel Xeon), summing to 51 s.", "r²SCAN+rVV10 relaxation, 3 runs (15 atoms): from 10 s to 13 s (both of those: 18 k-points, 5 steps) on 16 vCPUs (Intel Xeon), summing to 34 s.", "r²SCAN+rVV10 single point with band energies (15 atoms, 18 k-points, bands at 50 k-points): 13 s on 16 vCPUs (Intel Xeon).", "r²SCAN+rVV10 single point with band energies (15 atoms, 18 k-points, bands at 4 k-points): 18 s on 4 vCPUs (Intel Xeon).", "r²SCAN+rVV10+SOC single point with band energies, 2 runs (15 atoms, 18 k-points): 14 s (bands at 8 k-points) and 20 s (with a search for the band edges over many further k-points) on 16 vCPUs (Intel Xeon).", "Together these used 27 vCPU-minutes."]}}